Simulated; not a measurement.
{"formula": "CaSeO4·2H2O", "space_group": "C2/c", "property": "dielectric response", "method": {"name": "r²SCAN perturbation theory for the field, and r²SCAN+rVV10 finite displacements for the vibrations, at 0 K", "program": "dft"}, "notes": ["Harmonic stretches of bonds to H lie several per cent above the real ones.", "Any group that turns in the real crystal, and would add to the static permittivity, is held here in one orientation.", "The indices and the reflectance, at normal incidence, hold well below the gap and above the vibrations, and the polarisability is by Clausius and Mossotti's relation. A single permittivity is a mean over directions, and the single index and the reflectance follow from the mean electronic permittivity. The principal indices are listed lowest first, and the birefringence is their spread.", "Tensors have x along a and y in the plane of a and b, and a Born tensor is that of the atom at its site's listed position, with a row for each direction of the field. An element's sites are numbered in the structure's order.", "The listed frequencies are harmonic, at Γ and transverse, with each degenerate set given once. Stability away from Γ wasn't calculated.", "The remaining notes are on the crystal's structure and ground state.", "The gap in r²SCAN+rVV10 is typically 20 to 30% too narrow, by our tests."], "values": {"static_permittivity": 6.21, "electronic_permittivity": 2.56, "ionic_permittivity": 3.65, "refractive_index": 1.6, "principal_refractive_indices": [1.587, 1.596, 1.616], "birefringence": 0.029, "reflectance_below_the_gap": 0.053, "electronic_polarisability_Å3_per_formula_unit": 10.5, "static_permittivity_tensor": [[8.71, 0, -0.13], [0, 4.93, 0], [-0.13, 0, 4.99]], "electronic_permittivity_tensor": [[2.6, 0, -0.03], [0, 2.55, 0], [-0.03, 0, 2.53]], "born_charges_e": [{"site": "Ca", "mean": 2.48, "tensor": [[2.74, 0, -0.15], [0, 2.25, 0], [0.07, 0, 2.45]]}, {"site": "H1", "mean": 0.61, "tensor": [[0.41, -0.23, 0], [-0.13, 1.17, 0.07], [0.03, -0.08, 0.26]]}, {"site": "H2", "mean": 0.58, "tensor": [[0.39, -0.05, -0.08], [-0.11, 0.4, 0.3], [-0.21, 0.27, 0.96]]}, {"site": "Se", "mean": 3.25, "tensor": [[3.49, 0, -0.01], [0, 3.09, 0], [0.02, 0, 3.16]]}, {"site": "O1", "mean": -1.48, "tensor": [[-1.62, 0.33, 0.31], [0.36, -1.37, -0.51], [0.31, -0.53, -1.44]]}, {"site": "O2", "mean": -1.14, "tensor": [[-0.93, 0.18, -0.01], [0.18, -1.33, -0.03], [0, 0.06, -1.15]]}, {"site": "O3", "mean": -1.44, "tensor": [[-1.36, -0.27, -0.15], [-0.26, -1.53, -0.41], [-0.18, -0.42, -1.44]]}], "infrared_active_frequencies_cm-1": [80, 111, 116, 159, 174, 185, 197, 212, 223, 235, 308, 332, 353, 373, 380, 415, 455, 497, 552, 571, 619, 656, 687, 843, 858, 887, 890, 1630, 1705, 3483, 3494, 3515, 3575], "permittivity_that_each_adds": [0.02, 0.73, 0.01, 0.16, 0.04, 0.23, 0.42, 0.34, 0.39, 0.16, 0.02, 0.05, 0.01, 0.12, 0.17, 0.01, 0.0, 0.25, 0.0, 0.1, 0.03, 0.02, 0.03, 0.04, 0.09, 0.06, 0.08, 0.01, 0.0, 0.0, 0.02, 0.0, 0.03], "other_optical_frequencies_cm-1": [80, 95, 103, 110, 112, 125, 146, 152, 166, 182, 201, 213, 241, 304, 330, 352, 395, 395, 421, 478, 560, 594, 609, 624, 659, 735, 854, 856, 904, 905, 1637, 1700, 3477, 3503, 3521, 3545], "highest_polar_longitudinal_frequency_cm-1": 3642}, "structure": {"cell": {"a": 6.472, "b": 15.383, "c": 5.78, "beta": 116.8}, "sites": [["Ca", "4e", 0, 0.1678, 0.25], ["H", "8f", 0.2447, 0.0038, 0.574], ["H", "8f", 0.2443, 0.4154, 0.2575], ["Se", "4e", 0, 0.6707, 0.25], ["O", "8f", 0.1, 0.2691, 0.5884], ["O", "8f", 0.2227, 0.0666, 0.567], ["O", "8f", 0.2253, 0.3882, 0.9417]], "relaxed_in": "r²SCAN+rVV10", "starting_structure": "a calculated one from the Materials Project"}, "ground_state": {"method": "r²SCAN+rVV10", "program": "dft", "energy_above_hull_meV_per_atom": 3, "magnetic_order": "none"}, "notes_on_the_results": {"notes": ["Light that passes straight through the layers has indices of 1.587 and 1.616, which differ by 0.029.", "For a field straight across the layers the static permittivity is 4.93. Of the 3.65 that the ions add to the mean permittivity, 0.73 comes from the vibration at 111 cm⁻¹ (kinetic energy 84% O), 0.42 from that at 197 cm⁻¹ (54% Ca and 40% O) and 0.39 from that at 223 cm⁻¹ (66% O and 27% Ca). The polar vibrations' mean frequency, weighted by what each adds and taken over inverse squares, is 183 cm⁻¹.", "The lowest optical vibration's kinetic energy is 95% O, and the highest one's 93% H.", "The structure's symmetry forbids piezoelectricity."], "on_the_method": {"known_error": "In our tests against measurements, in r²SCAN, electronic permittivities of main-group and closed-shell compounds were typically 4% too high (65 crystals), and static ones under 20 were 4% off (85, mostly measured at room temperature), but no tested crystal was molecular or hydrogen-bonded."}}, "run_times": {"this_property": ["r²SCAN+rVV10 finite-difference Γ-point phonons with their ground state (24 atoms, 40 k-points): 1.9 min on 16 vCPUs (AMD EPYC).", "r²SCAN DFPT permittivity and Born charges with their ground state (24 atoms, 40 k-points, further k-points of its own for the field's response): 15 s on 16 vCPUs (AMD EPYC).", "Together these used 34 vCPU-minutes."]}}